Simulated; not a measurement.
{"reaction": "W(vtms)(CO)5 → W(CO)5 + SiMe3(vinyl)", "what": "Loss of vtms from pentacarbonyl(vinyltrimethylsilane)tungsten as a neutral molecule, in the gas", "ligands": {"vtms": "vinyltrimethylsilane", "CO": "carbonyl"}, "about": "Each species is calculated as one uncharged molecule in vacuum, in its lowest form found, whatever its form in a real solid, liquid or vapour. Molecules are chosen to fill series, and some have never been made.", "series": ["Loss of vtms from M(vtms)(CO)5 as a neutral molecule, in the gas", "Loss of L from W(CO)5L as a neutral molecule, in the gas"], "method": {"program": "The DFT code, in Gaussian basis sets, with all electrons and scalar relativity (X2C).", "structures": "Shapes, conformers and spins were searched with the learned potential OrbMol-v2. The lowest few of each spin were then relaxed in PBE0-D3(BJ), which also gave the harmonic vibrations. That used x2c-TZVPPall on C and H, and the energies' basis on other atoms.", "energies": "Single points on those structures, each with a search for lower electronic states, in x2c-TZVPPall (quadruple zeta from K on) with added diffuse functions, and with no counterpoise correction. Open shells are unrestricted, and so is a singlet where that lowers it. Each species has the spin that is lowest in ωB97M-V, which is the main method. ωB97M(2) is a double hybrid. Its second-order term can fail badly for a partly filled d shell, above all in the first row.", "CCSD(T)": "On restricted Hartree–Fock orbitals, in x2c-TZVPPall, plus MP2's change on going to x2c-QZVPPall with added diffuse functions. Hf to Hg instead have cc-pwCVTZ-PP and cc-pwCVQZ-PP, with core potentials. The valence is correlated, with any shells just under it, and the rest is frozen. It isn't extrapolated to a complete basis.", "thermal_terms": "An ideal gas at 1 bar, of rigid rotors with PBE0-D3(BJ)'s unscaled harmonic vibrations. The entropy of modes under about 100 cm⁻¹ is damped by Grimme's formula. Only one conformer counts, so entropies and free energies of floppy molecules are rough. All the methods share these terms, and the spin–orbit shift.", "charges_and_bond_orders": "Intrinsic charges and spin populations come from the DFT code's own form of intrinsic atomic orbitals, and bond orders are Wiberg–Mayer indices in similar orbitals.", "spin_orbit_coupling": "Its shift is that of self-consistent two-component PBE0, in a triple-zeta basis with spin–orbit core potentials on heavy atoms. A light degenerate radical has its first-order lowering instead, and a free F, Cl or Br atom has its hydride's shift plus that lowering (an atom's from the DFT code's built-in PBE atom)."}, "check_against_measurements": "On 25 measured binding enthalpies of neutral ligands (mostly CO on transition metals, and amines and ethers on group 13), ωB97M-V is off by a mean of 13 kJ/mol (12%), and misses the marks that were set beforehand. Its changes between like molecules are 52% off, and 23 of the 27 clear ones have the right sign. The other methods' mean errors are PBE0-D3(BJ) 14% (a miss), r²SCAN-D4 17% (a miss), ωB97M(2) 27% (a miss), CCSD(T) 9.9% on 18. CCSD(T)'s leaves out 2 cases with a free Cu atom or opposed spins, withheld by a rule made after this check showed that such values can be far off.", "check_of_the_search": "Of 139 random reactions that were searched again, with 2.5 times the effort and other random starts, 0 of 263 species and 2 of 32 saddles came out over 4 kJ/mol lower. The largest fall in a barrier was 41 kJ/mol (13%). The reaction enthalpies moved by a mean of 0.1 kJ/mol (0.04%). That leaves out 1 whose repeat hadn't ended.", "products_less_reactants": {"enthalpy_at_298_K_kJ_per_mol": {"ωB97M-V": 149.7, "PBE0-D3(BJ)": 147.0, "r²SCAN-D4": 141.8, "ωB97M(2)": 161.5, "CCSD(T)": 150.1}, "agreement": "The 5 values agree on its sign. They span 20 kJ/mol, or 13% of ωB97M-V's.", "its_parts_kJ_per_mol": {"ωB97M-V electronic energy": 157.4, "spin–orbit shift": -1.0, "PBE0-D3(BJ) zero-point energy": -7.5, "heating to 298 K": 0.7}, "PBE0-D3(BJ)_entropy_at_298_K_J_per_mol_K": 190, "ωB97M-V_Gibbs_energy_at_1_bar_kJ_per_mol": {"298 K": 93, "500 K": 53, "700 K": 13}, "D3(BJ)_dispersion's_part_of_PBE0's_value_kJ_per_mol": 30.3}, "the_broken_bond_in_PBE0-D3(BJ)": {"ligand": "vtms", "binds": "by 2 of its 2 possible donor atoms", "distances_Å": {"W–C": [2.402, 2.43]}, "sum_of_those_bonds'_orders": 0.62, "ligand's_intrinsic_charge_e": -0.04, "ligand's_Bader_charge_e": -0.09, "electronic_energy_to_part_the_unrelaxed_fragments_kJ_per_mol": 195, "their_relaxation_afterwards_kJ_per_mol": {"the rest": -8, "the ligand": -33}}, "ceilings_on_the_rate": {"method": "A rough ceiling, as no path was searched: the equilibrium constant, times the rate at which the two products would rejoin if every collision of hard spheres 5 Å across did so, and at most kT/h. A barrier to rejoining, a change of spin or the need to line up makes the real rate lower, perhaps by powers of ten. It's the forward rate alone, in the high-pressure limit, so a small molecule at a reactor's pressure can be far slower, and a surface far faster. The rates aren't checked against measurements, and an error of 10 kJ/mol changes one 8-fold at 300 °C. The methods share their entropies, whose error can be tenfold too, and isn't in the spread.", "200 °C": {"log10_of_the_rate_per_s": {"ωB97M-V": 3.2, "PBE0-D3(BJ)": 3.5, "r²SCAN-D4": 4.1, "ωB97M(2)": 1.9, "CCSD(T)": 3.2}, "spread_across_methods_in_powers_of_ten": 2.2, "in_ωB97M-V": {"set_by": "the products' parting", "ΔH_kJ_per_mol": 148, "log10_of_the_prefactor_of_exp(−ΔH/RT)_per_s": 19.5}}, "300 °C": {"log10_of_the_rate_per_s": {"ωB97M-V": 6.1, "PBE0-D3(BJ)": 6.4, "r²SCAN-D4": 6.8, "ωB97M(2)": 5.0, "CCSD(T)": 6.1}, "spread_across_methods_in_powers_of_ten": 1.8, "in_ωB97M-V": {"set_by": "the products' parting", "ΔH_kJ_per_mol": 146, "log10_of_the_prefactor_of_exp(−ΔH/RT)_per_s": 19.4}}, "400 °C": {"log10_of_the_rate_per_s": {"ωB97M-V": 8.1, "PBE0-D3(BJ)": 8.3, "r²SCAN-D4": 8.8, "ωB97M(2)": 7.2, "CCSD(T)": 8.1}, "spread_across_methods_in_powers_of_ten": 1.5, "in_ωB97M-V": {"set_by": "the products' parting", "ΔH_kJ_per_mol": 145, "log10_of_the_prefactor_of_exp(−ΔH/RT)_per_s": 19.4}}}, "species": [{"species": "W(vtms)(CO)5", "name": "pentacarbonyl(vinyltrimethylsilane)tungsten", "formula": "C10H12O5SiW", "spin": "singlet", "spins_tried": ["singlet", "triplet", "quintet"], "starts_relaxed": {"by the learned potential": 44, "by DFT, until clearly higher": 5}, "in_PBE0-D3(BJ)": {"bonds_to_the_centre": [{"ligand": "vtms", "count": 1, "binds": "by 2 of its 2 possible donor atoms", "distances_Å": {"W–C": [2.402, 2.43]}, "sum_of_those_bonds'_orders": 0.62, "ligand's_intrinsic_charge_e": -0.04}, {"ligand": "CO", "count": 1, "distances_Å": {"W–C": 1.994}, "bond_order": 1.0, "relaxed_force_constant_N_per_m": 298, "ligand's_intrinsic_charge_e": -0.04}, {"ligand": "CO", "count": 4, "distances_Å": {"W–C": 2.039}, "bond_order": 0.84, "relaxed_force_constant_N_per_m": 237, "ligand's_intrinsic_charge_e": -0.05}], "angles_degrees": {"C–W–C": [86, 87, 88, 89, 90, 92, 173, 177], "C–W–vtms": [88, 92, 94, 95, 177]}, "centre's_charge_e": {"intrinsic": 0.29, "Bader": 1.52}, "dipole_moment_D": 3.33, "highest_filled_level_eV": -6.52, "orbital_gap_eV": 4.84, "zero_point_energy_kJ_per_mol": 519.2, "entropy_at_298_K_J_per_mol_K": 648, "strongest_harmonic_infrared_bands_[cm⁻¹,km/mol]": [[858, 110], [865, 212], [2053, 2088], [2072, 3004], [2181, 301]], "atoms_Å": "W 0.000 0.000 0.000; C 0.170 -0.382 2.365; C -0.490 -1.490 1.856; Si 0.276 -3.212 1.893; C 0.061 -4.177 0.307; C 2.087 -3.079 2.346; C -0.637 -4.110 3.262; H -0.371 0.430 2.838; H 1.220 -0.449 2.625; H -1.576 -1.456 1.912; H 0.599 -3.735 -0.533; H 0.447 -5.189 0.451; H -0.991 -4.261 0.028; H 2.215 -2.632 3.333; H 2.521 -4.082 2.382; H 2.670 -2.501 1.629; H -0.539 -3.584 4.214; H -1.702 -4.200 3.035; H -0.240 -5.120 3.393; C 0.084 0.889 -1.783; O 0.131 1.404 -2.803; C -1.627 1.139 0.462; O -2.532 1.795 0.692; C 1.227 1.487 0.665; O 1.910 2.330 1.014; C 1.641 -1.082 -0.530; O 2.568 -1.637 -0.901; C -1.251 -1.356 -0.876; O -1.970 -2.068 -1.400"}}, {"species": "W(CO)5", "name": "pentacarbonyltungsten", "formula": "C5O5W", "spin": "singlet", "spins_tried": ["singlet", "triplet", "quintet"], "starts_relaxed": {"by the learned potential": 42, "by DFT, until clearly higher": 4}, "in_PBE0-D3(BJ)": {"bonds_to_the_centre": [{"ligand": "CO", "count": 4, "distances_Å": {"W–C": 2.04}, "bond_order": 0.85, "relaxed_force_constant_N_per_m": 238, "ligand's_intrinsic_charge_e": -0.05}, {"ligand": "CO", "count": 1, "distances_Å": {"W–C": 1.928}, "bond_order": 1.28, "relaxed_force_constant_N_per_m": 385, "ligand's_intrinsic_charge_e": -0.04}], "angles_degrees": {"C–W–C": [89, 90, 178, 179]}, "centre's_charge_e": {"intrinsic": 0.23, "Bader": 1.46}, "dipole_moment_D": 2.82, "highest_filled_level_eV": -6.98, "orbital_gap_eV": 3.47, "zero_point_energy_kJ_per_mol": 109.6, "entropy_at_298_K_J_per_mol_K": 443, "strongest_harmonic_infrared_bands_[cm⁻¹,km/mol]": [[397, 120], [589, 36], [621, 58], [2041, 1027], [2072, 4832]], "atoms_Å": "W 0.000 0.000 0.000; C 0.939 -1.096 -1.442; O 1.513 -1.698 -2.220; C -0.891 1.103 1.466; O -1.339 1.726 2.309; C 1.702 0.277 0.862; O 2.717 0.443 1.375; C -0.261 -1.689 1.114; O -0.358 -2.623 1.759; C 0.305 1.697 -1.091; O 0.524 2.650 -1.675"}}, {"species": "SiMe3(vinyl)", "name": "vinyltrimethylsilane", "formula": "C5H12Si", "smiles": "C=C[Si](C)(C)C", "spin": "singlet"}], "run_times": ["search over shapes, conformers and spins, with the learned potential OrbMol-v2, 3 runs (11 to 29 atoms): 61 to 783 s each on 4 vCPUs (AMD EPYC).", "PBE0-D3(BJ) relaxations and vibrations, in the DFT code (29 atoms): 2,152 s on 16 vCPUs (AMD EPYC).", "single points in four functionals, with PBE0's charges and bond orders, in the DFT code (29 atoms): 306 s on 16 vCPUs (AMD EPYC).", "PBE0-D3(BJ) relaxations and vibrations, in the DFT code, 2 runs (11 to 18 atoms): 46 to 1,379 s each on 8 vCPUs (AMD EPYC).", "single points in four functionals, with PBE0's charges and bond orders, in the DFT code, 2 runs (11 to 18 atoms): 44 to 186 s each on 8 vCPUs (AMD EPYC).", "PBE0 single points without and with spin–orbit coupling, in the DFT code (29 atoms): 39 s on 16 vCPUs (AMD EPYC).", "CCSD(T) in a triple-zeta basis, and MP2 in a quadruple-zeta one, in the DFT code (29 atoms): 112 s on one H200.", "PBE0 single points without and with spin–orbit coupling, in the DFT code (11 atoms): 8 s on 8 vCPUs (AMD EPYC).", "CCSD(T) in a triple-zeta basis, and MP2 in a quadruple-zeta one, in the DFT code, 2 runs (11 to 18 atoms): 98 to 418 s each on 16 vCPUs (AMD EPYC).", "PBE0 single points without and with spin–orbit coupling, in the DFT code (18 atoms): 8 s on 4 vCPUs (AMD EPYC).", "PBE0-D3(BJ) single points of the two unrelaxed fragments, in the DFT code (11 atoms): 17 s on 8 vCPUs (AMD EPYC)."]}